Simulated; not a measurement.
{"formula": "Ba3Ga2Al3", "space_group": "Cmcm", "property": "orbital make-up of the electronic states", "method": {"name": "r²SCAN, with Löwdin's projections of the states", "program": "our DFT code", "known_error": "In our tests on 61 crystals, our DFT code and VASP agreed within 0.05 eV on a centre and 1 point on a share nine times in ten, but another choice of orbitals often changes a share by 10 to 60% of itself, and typically moves a centre by 0.1 eV, or by 0.3 for an early metal's d and 0.7 for a metal's p."}, "notes": ["Our DFT code projects the states on free atoms' orbitals, made orthogonal by Löwdin's method, and our own script averages over energy, so counts and shares are approximate.", "A shell's centre is the mean energy of the middle 80% of its filled states, over all its element's atoms, and its marks are the means around their 10% and 90% points. Its count includes its share of the bonds, so a formally empty shell has one too.", "Energies are from the Fermi level, and states are counted down to −17 eV. A shell may have gaps between its marks, so its centre is a mean and needn't be a level. Weight in a distant band can pull a mark far out, and the centre too.", "Densities of states are of both spins, and are converged to about 5%, except beside narrow peaks and in dips. Those at the Fermi level are averaged over about 0.1 eV, so beside a steep edge they take in its tail.", "The rest of the states lies in shells that aren't named, such as most elements' outer s, or in no orbital, as between the atoms. Most metals' empty p shells aren't projected on, so their neighbours' counts and shares take in part of that weight.", "The empty d shell of Ba is projected on for the shares, and not for the counts.", "The d shell of Ba is wide enough to take in part of the neighbours' states, so its weight at the Fermi level can be too high.", "These states are calculated without spin–orbit coupling, which would split Ba 5p."], "caution": "The crystal's structure or ground state is in some doubt; see the notes after the results.", "structure": {"cell": {"a": 4.453, "b": 13.11, "c": 16.432}, "sites": [["Ba", "4c", 0, 0.1416, 0.25], ["Ba", "8f", 0, 0.442, 0.1003], ["Ga", "8f", 0, 0.2625, 0.6106], ["Al", "4c", 0, 0.8451, 0.25], ["Al", "8f", 0, 0.1799, 0.0362]], "relaxed_in": "r²SCAN", "starting_structure": "a calculated one from the Alexandria database"}, "values": {"filled_shells": {"Ba 5p": {"electrons_per_atom": 5.9, "centre_eV": -13.97, "lower_mark_eV": -14.3, "upper_mark_eV": -13.6}, "Ga 4s": {"electrons_per_atom": 1.2, "centre_eV": -6.38, "lower_mark_eV": -8.3, "upper_mark_eV": -2.8}, "Ga 4p": {"electrons_per_atom": 2.8, "centre_eV": -2.35, "lower_mark_eV": -6.3, "upper_mark_eV": -0.5}, "Al 3p": {"electrons_per_atom": 2.5, "centre_eV": -2.04, "lower_mark_eV": -7.8, "upper_mark_eV": -0.4}}, "states_at_the_fermi_level_per_eV_per_atom": 0.43, "mean_states_per_eV_per_atom_in_ranges_from_the_fermi_level": {"−1.5 to 0 eV": 0.63, "−0.3 to 0 eV": 0.5, "0 to 0.3 eV": 0.43, "0 to 1.5 eV": 0.5}, "shares_at_the_fermi_level_percent": {"Ba 5d": 44, "Al 3p": 31, "Ga 4p": 16, "the rest": 9}, "states_at_the_fermi_level_per_eV_per_atom_of_its_element": {"Ba 5d": 0.5, "Ga 4s": 0.007, "Ga 4p": 0.28, "Al 3p": 0.35}}, "ground_state": {"method": "r²SCAN", "program": "our DFT code", "energy_above_hull_meV_per_atom": 46, "magnetic_order": "none"}, "notes_on_the_results": {"notes": ["Within 1.5 eV of the Fermi level the density of states, per eV and atom and averaged over about 0.1 eV, is highest (0.90) at −1.15 eV. It stays above half of that from −2.03 to −0.08 eV, which reaches beyond those 1.5 eV. Within 1.5 eV of the Fermi level it is lowest (0.38) at +1.20 eV.", "The remaining notes are on the crystal's structure and ground state.", "The crystal lies 46 meV per atom above another structure of this formula, one from the Materials Project in space group P6_3/mmc."]}, "run_times": {"this_property": ["Our DFT code, r²SCAN single point with density of states, 2 runs (16 atoms, 243 k-points, 1,024-point k-mesh for the density of states): 66 to 74 s each on 16 vCPUs (AMD EPYC).", "Of these, the runs added for the analysis of the shells (methods run: r²SCAN) used 18 vCPU-minutes.", "Of these, the runs added for the analysis of the Fermi level (methods run: r²SCAN) used 20 vCPU-minutes.", "A calculation may also rest on runs that weren't added for it."]}}